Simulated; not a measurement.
{"formula": "ZrPoS", "space_group": "P3m1", "property": "band gap", "method": {"name": "HSE06, without phonons or spin–orbit coupling, but for the values that name the coupling", "program": "dft", "known_error": "In our tests HSE06 closed several narrow gaps, of up to 0.3 eV, and an optical one of 0.75 eV. A zero can also be false where the real crystal has a lower symmetry."}, "notes": ["The calculation keeps the crystal's symmetry, so it could miss a gap that needs orbitals or charges to order, or atoms to pair.", "The remaining notes are on the crystal's structure and ground state.", "Nearly all the compounds of Po from which the hull is built are copies of like elements' compounds, so a missing competing phase is likelier than usual."], "values": {"band_gap_eV": 0.0, "band_gap_with_spin_orbit_eV": 0.0}, "structure": {"cell": {"a": 3.855, "c": 6.491}, "sites": [["Zr", "1a", 0, 0, 0], ["Po", "1b", "1/3", "2/3", 0.3114], ["S", "1c", "2/3", "1/3", 0.8058]], "relaxed_in": "r²SCAN+rVV10", "starting_structure": "a guess, made by putting other elements into another crystal's structure, with its cell estimated from like compounds, by learned potentials and a fit to DFT's volumes"}, "ground_state": {"method": "r²SCAN+rVV10", "program": "dft", "energy_above_hull_meV_per_atom": 33, "band_gap_eV": 0.0, "band_gap_with_spin_orbit_eV": 0.0, "magnetic_order": "none"}, "notes_on_the_results": {"notes": ["The valence and conduction bands overlap, by at least 0.25 eV.", "When HSE06 is made self-consistent with spin–orbit coupling, any gap is still under 0.05 eV.", "The remaining notes are on the crystal's structure and ground state.", "Spin–orbit coupling takes the ground state's density of states at the Fermi level from 0.26 to 0.34 per eV per atom."]}, "run_times": {"this_property": ["HSE06 single point with band energies (3 atoms, 240 k-points, bands at 3 k-points): 42 s on 16 vCPUs (Intel Xeon).", "HSE06+SOC single point with band energies (3 atoms, 240 k-points, bands at 2 k-points): 2.6 min on 16 vCPUs (Intel Xeon).", "Together these used 53 vCPU-minutes."]}}